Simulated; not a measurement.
{"formula": "Ti3ZnC", "space_group": "Pm-3m", "property": "surface energy and work function", "of": {"face": "(1 0 0)", "terminations": ["TiZn, with Ti2C at 2.07 Å beneath it as cut", "Ti2C, with TiZn at 2.07 Å beneath it as cut"]}, "method": {"name": "r²SCAN on a slab", "program": "dft", "known_error": "In our r²SCAN tests, work functions were 0.2 eV too low on average and up to 0.7 (37 faces of 16 crystals), and five elements' mean surface energies within 21% of measurement; compounds' are untested."}, "notes": ["The surface stress is rough: in our test on one face of a metal, it went from 0.8 to 1.9 N/m with the mesh and the thickness.", "The cut breaks 23.2 Ti–Ti (2.93 Å), 23.2 Ti–Zn (2.93 Å) and 5.8 Ti–C (2.07 Å) bonds per nm², for the two new faces together.", "The slab's two sides differ, so its energy and stress are their means, and any pair of numbers is in the order of the terminations.", "The slab is bare and stoichiometric. A learned potential (PET-OMat) chose its cut and starting positions, from which r²SCAN relaxed it, with its middle held. A reconstruction may have been missed, and no other thickness was tried."], "values": {"mean_surface_energy_J_per_m2": 2.06, "work_function_eV": [3.24, 4.32], "mean_tensile_surface_stress_averaged_over_directions_N_per_m": 1.4, "outer_atoms_move_out_from_slab_middle_A": [{"Ti": -0.08, "Zn": -0.27}, {"Ti": -0.13, "C": 0.14}]}, "structure": {"cell": {"a": 4.149}, "sites": [["Ti", "3c", 0, 0.5, 0.5], ["Zn", "1a", 0, 0, 0], ["C", "1b", 0.5, 0.5, 0.5]], "relaxed_in": "r²SCAN", "starting_structure": "a calculated one from the Alexandria database", "slab": {"atoms": 20, "thickness_A": 16.6, "surface_cell": {"a": 4.15, "b": 4.15, "gamma": 90.0}}}, "ground_state": {"method": "r²SCAN", "program": "dft", "energy_above_hull_meV_per_atom": 7, "magnetic_order": "none"}, "notes_on_the_results": {"notes": ["The remaining notes are on the crystal's structure and ground state.", "The crystal lies 7 meV per atom above another structure of this formula, one built by analogy with a form of Ti₃NiC, in space group Cmcm."]}, "run_times": {"this_property": ["The learned potential PET-OMat, first guess at the structure, which DFT may not use (5 atoms): 7 s on 4 vCPUs (Intel Xeon).", "The learned potential PET-OMat, screening and relaxations of candidate slabs, 3 runs (at most 112 atoms): from 30 s (1 face) to 1.8 min (7 faces) on 16 vCPUs, summing to 2.9 min.", "r²SCAN relaxation in a fixed cell, 5 runs (cell with vacuum): from 19 s (20 atoms, 81 k-points, 5 steps) to 3.2 min (60 atoms, 28 k-points, 6 steps) on 16 vCPUs, summing to 5.2 min.", "r²SCAN single point, 6 runs: from 16 s (30 atoms, 100 k-points, cell with vacuum) to 76 s (25 atoms, 140 k-points, cell with vacuum) on 16 vCPUs, summing to 4.1 min.", "r²SCAN single point, 3 runs (5 atoms): from 38 s (3,136 k-points) to 88 s (3,220 k-points) on 4 vCPUs (Intel Xeon), summing to 2.7 min.", "Together these used 3.4 vCPU-hours.", "These runs were for 5 cuts of its faces together."]}}